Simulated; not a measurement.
{"material": "R-3 Pd₂₀Te₇(10-11) on Pnma NiSi(111)", "family": "joints between two conductors", "design": {"substrate": "NiSi", "film": "Pd20Te7", "fit": 1}, "method": "One abrupt interface between two stoichiometric slabs in vacuum, at 0 K, with the film strained to the substrate. Indices are on the axes of each space group's standard setting. Each crystal was relaxed beforehand in r²SCAN+rVV10 in VASP. The learned potential PET-MAD ranked its faces and endings, and with D3 chose the arrangement, and but for magnetic metals and some other magnets set the film's thinning and inner displacements and each slab's far face, which DFT holds as they are. r²SCAN+rVV10 in our DFT code (PAW, 480 eV, dipole correction) relaxed up to 6 Å on each side of the interface, and the same atoms of each slab alone, for up to three pairs of endings. The values are those of the pair with the highest work of separation less the cost of its two cuts, which is the potential's less what the bare slabs gain in DFT.", "check_against_measurements": {"summary": "The works were compared with published values for 30 pairs. The 6 pairs of solid elements, whose values rest on estimated surface energies, were 0.27 J/m² off (root mean square), but the 24 of a metal on a carbide, nitride or boride, mostly measured as liquid drops and then raised by 28% (the median by which the solid metals' calculated surface energies exceed their liquids' measured surface tensions), were 1.3 J/m² too high on average, and their differences hardly beat predicting none (1.15 against 1.26 J/m²). The work functions of 41 faces, nearly all of elements, were 0.31 eV off, and 0.11 eV too low on average. Works between other compounds, and the distance, are unchecked. About a fifth of the library was added after this comparison: most of its magnets, ordered alloys and semimetals, every crystal of over 24 atoms, and those with Pr, Nd or a noble gas.", "properties": {"work of separation": {"bar": "missed, with an error in a change of 1.18 J/m², against a bar of 0.45 and 1.44 for predicting no change", "least_change_taken_as_resolved": "1.45 J/m²"}, "contact potential": {"bar": "missed, with an error in a change of 0.41 eV, against a bar of 0.30 and 0.82 for predicting no change", "least_change_taken_as_resolved": "0.45 eV"}}}, "warnings": ["Only those faces of Pd₂₀Te₇ that have small cells were tried, so it may have one of lower energy.", "Nothing tests how far the two crystals would react in time, or whether this interface could be grown. Other faces, endings or oxygen contents can give very different values."], "caution": "Some of these results are doubtful; see the notes after them.", "substrate": {"formula": "NiSi", "space_group": "Pnma", "lattice_lengths_A": [5.109, 3.329, 5.567], "face": "(111)", "cells_in_the_ending": 1, "outer_planes_before_relaxing": "NiSi, NiSi₂ at 0.4 Å, Si at 0.8 Å, Ni₂ at 1.6 Å", "on_the_relaxed_bare_face": "each element's outermost atom lies at a depth of 0.0 Å for Si and 0.2 Å for Ni", "bare_work_function_eV": 4.82}, "film": {"formula": "Pd20Te7", "space_group": "R-3", "lattice_lengths_A": [11.879, 11.879, 11.262], "face": "(10-11)", "cells_in_the_ending": 1, "outer_planes_before_relaxing": "Pd₂, Pd₂Te at 0.6 Å, Pd at 0.8 Å, Pd at 1.2 Å", "on_the_relaxed_bare_face": "each element's outermost atom lies at a depth of 0.0 Å for Te and 0.4 Å for Pd", "note": "The lattice lengths are the unstrained crystal's, and the bare levels the strained film's.", "bare_work_function_eV": 4.9}, "fit": "2 cells of Pd₂₀Te₇(10-11) on 3 of NiSi(111), with [01-1-1] along [10-1], in 113.9 Å² and 228 atoms; the film is strained by −1.3% and −4.5% in the plane and +4.2% along its normal", "values": {"work_of_separation_J_per_m2": 3.39, "shortest_distance_across_A": 2.32, "contact_potential_eV": 0.08}, "standard_errors": {"work_of_separation_J_per_m2": 0.09, "contact_potential_eV": 0.03, "shortest_distance_across_A": 0.01}, "definitions": {"work_of_separation_J_per_m2": "The energy to part the interface into two relaxed slabs, with the film still strained.", "shortest_distance_across_A": "The shortest distance between an atom of the substrate and one of the film.", "contact_potential_eV": "The film's work function less the substrate's, on the bare faces that join.", "standard_errors": "Rough allowances for tied endings, a field in a slab, charge in r²SCAN's bands or a semimetal's gap on the k-mesh. They aren't statistical, and leave out the method's own error."}, "search": ["the learned potential PET-MAD, with D3's dispersion, relaxed 126 placings of 9 pairs of endings, and has a work of separation of 3.58 J/m² for this one", "NiSi ends, before relaxing and in one cell of its face, in NiSi, NiSi₂ at 0.4 Å, Si at 0.8 Å, Ni₂ at 1.6 Å", "Pd₂₀Te₇ ends, before relaxing and in one cell of its face, in Pd₂, Pd₂Te at 0.6 Å, Pd at 0.8 Å, Pd at 1.2 Å"], "other_endings": ["in the same DFT with NiSi ending in Ni, NiSi at 0.8 Å, NiSi₂ at 1.2 Å, Si at 1.5 Å (the cut goes through a plane of Ni₂, and leaves it partly filled, with Ni), which ranks 0.09 J/m² behind: contact potential +0.13 eV and work of separation 3.20 J/m², with a bare work function of 4.77 eV for NiSi and Pd–Si nearest across (its joined cell's furthest atom, of Pd, moved 2.59 Å; less sure, for a rearranged joined cell)", "in the same DFT with NiSi ending in Ni₂, NiSi at 1.1 Å, NiSi₂ at 1.4 Å, Si at 1.8 Å, which ranks 0.11 J/m² behind: contact potential +0.39 eV and work of separation 3.28 J/m², with a bare work function of 4.50 eV for NiSi and Pd–Si nearest across (its joined cell's furthest atom, of Pd, moved 1.84 Å; less sure, for a rearranged joined cell and a slab that may have changed form)", "another pair of endings ties with the first, in this ranking or in the potential's alone, so its values could have come first"], "bonding": "shortest distance across 2.32 Å (Pd–Si, the film's atom first); contacts within 1.17 times their covalent radii and 0.7 Å of both atoms' shortest: Pd–Si 22.8 per nm² at 2.32–2.70 Å, Pd–Ni 14.9 per nm² at 2.58–2.96 Å", "structure": {"cell_A": [[4.281, 6.226, 0.0], [-14.012, 6.226, 0.0], [0.0, 0.0, 40.96]], "symbols": "Ni Ni Si Ni Si Si Ni Si Ni Ni Si Ni Si Si Ni Si Ni Ni Si Ni Si Si Ni Si Ni Ni Si Ni Si Si Ni Si Ni Ni Si Ni Si Si Ni Si Ni Ni Si Ni Si Si Ni Si Ni Ni Si Ni Si Si Ni Si Ni Ni Si Ni Si Si Ni Si Ni Ni Si Ni Si Si Ni Si Ni Ni Si Ni Si Si Ni Si Ni Ni Si Ni Si Si Ni Si Ni Ni Si Ni Si Si Ni Si Ni Ni Si Ni Si Si Ni Si Ni Ni Si Ni Si Si Ni Si Ni Ni Si Ni Si Si Ni Si Pd Te Pd Pd Te Pd Pd Te Pd Pd Pd Te Pd Pd Pd Pd Te Pd Pd Te Pd Pd Pd Pd Te Pd Pd Pd Te Pd Pd Te Pd Pd Te Pd Pd Pd Te Pd Pd Pd Pd Te Pd Pd Te Pd Pd Pd Pd Te Pd Pd Pd Te Pd Pd Te Pd Pd Te Pd Pd Pd Te Pd Pd Pd Pd Te Pd Pd Te Pd Pd Pd Pd Te Pd Pd Pd Te Pd Pd Te Pd Pd Te Pd Pd Pd Te Pd Pd Pd Pd Te Pd Pd Te Pd Pd Pd Pd Te Pd Pd", "substrate_atoms": 120, "positions_from_the_learned_potential_A": [[-6.31, 9.73, 6.53], [-5.25, 7.32, 6.93], [-3.09, 7.7, 7.29], [-7.49, 6.11, 7.66], [-8.96, 4.41, 7.65], [-11.43, 5.25, 7.59], [-8.62, 9.82, 7.95], [-6.89, 8.29, 8.08], [-4.6, 8.67, 8.88], [-3.7, 6.18, 9.01], [-7.58, 6.51, 9.85], [-7.65, 11.23, 9.99], [-7.24, 3.25, 10.18], [-5.41, 10.45, 10.18], [-6.82, 8.69, 10.36], [-5.11, 7.14, 10.55], [-2.89, 7.47, 11.3], [-8.01, 4.99, 11.57], [-11.86, 5.29, 12.28], [-5.87, 9.99, 12.49], [-7.28, 8.22, 12.63], [-3.62, 9.23, 12.69], [-5.03, 7.46, 12.83], [-9.42, 5.93, 13.06], [-7.17, 6.24, 13.78], [-8.02, 9.98, 14.03], [-5.8, 10.29, 14.78], [-4.09, 8.75, 14.99], [-5.5, 7.03, 15.13], [-7.94, 7.99, 15.18], [-9.34, 6.22, 15.36], [-7.65, 4.68, 15.47], [-7.2, 11.28, 16.27], [-6.23, 8.77, 16.53], [-4.02, 9.05, 17.34], [-2.26, 7.56, 17.4], [-9.8, 5.84, 17.7], [-6.11, 6.72, 17.66], [-9.42, 11.29, 17.71], [-7.72, 9.76, 17.94], [1.6, 3.51, 6.53], [-11.34, 7.32, 6.93], [-9.19, 7.7, 7.29], [-13.59, 6.11, 7.66], [-10.77, 10.64, 7.65], [0.76, 5.25, 7.59], [-0.7, 3.6, 7.95], [1.03, 2.07, 8.08], [-10.7, 8.67, 8.88], [-9.8, 6.18, 9.01], [-13.68, 6.51, 9.85], [0.26, 5.0, 9.99], [-9.05, 9.47, 10.18], [2.5, 4.22, 10.18], [1.09, 2.46, 10.36], [-11.2, 7.14, 10.55], [-8.98, 7.47, 11.3], [-9.82, 11.21, 11.57], [0.33, 5.29, 12.28], [2.04, 3.76, 12.49], [0.64, 2.0, 12.63], [-9.72, 9.23, 12.69], [-11.13, 7.46, 12.83], [2.76, 5.93, 13.03], [-13.27, 6.23, 13.76], [-0.11, 3.76, 14.03], [2.12, 4.09, 14.76], [-10.18, 8.77, 14.97], [-11.58, 7.03, 15.13], [-0.02, 1.75, 15.09], [2.83, 6.23, 15.28], [-9.45, 10.94, 15.5], [0.71, 5.04, 16.31], [1.64, 2.56, 16.45], [-10.07, 9.04, 17.25], [-8.31, 7.56, 17.42], [2.41, 5.85, 17.6], [-12.28, 6.8, 17.63], [-1.48, 5.07, 17.69], [0.1, 3.46, 17.97], [-4.5, 3.51, 6.53], [0.85, 7.32, 6.93], [-1.27, 1.47, 7.29], [-1.4, 6.11, 7.66], [-2.86, 4.41, 7.65], [-5.34, 5.25, 7.59], [-6.8, 3.6, 7.95], [-0.79, 8.29, 8.08], [-2.79, 2.45, 8.88], [2.39, 6.18, 9.01], [-1.48, 6.51, 9.85], [-5.84, 5.0, 9.99], [-1.14, 3.25, 10.18], [-3.59, 4.22, 10.18], [-5.0, 2.46, 10.36], [0.99, 7.14, 10.55], [-1.07, 1.25, 11.3], [-1.91, 4.99, 11.57], [-5.76, 5.29, 12.28], [-4.05, 3.76, 12.49], [-1.18, 8.22, 12.63], [-1.81, 3.0, 12.69], [1.07, 7.46, 12.83], [-3.33, 5.93, 13.03], [-1.08, 6.24, 13.77], [-6.2, 3.74, 14.02], [-3.95, 4.06, 14.75], [-2.26, 2.53, 15.01], [0.59, 7.01, 15.15], [-1.85, 7.98, 15.16], [-3.25, 6.23, 15.29], [-1.53, 4.71, 15.5], [-5.39, 5.02, 16.19], [-4.45, 2.55, 16.48], [-2.23, 2.83, 17.31], [-0.5, 1.33, 17.23], [-3.66, 5.77, 17.55], [-0.04, 6.85, 17.75], [-7.61, 5.05, 17.64], [-5.94, 3.5, 17.91], [-6.08, 5.53, 33.99], [-3.51, 5.01, 34.43], [-4.9, 3.03, 33.31], [-2.07, 6.88, 33.22], [-3.38, 9.61, 33.45], [-9.01, 5.86, 33.45], [-6.18, 9.88, 33.03], [-7.26, 7.59, 32.7], [-4.67, 7.49, 32.27], [-6.23, 5.2, 31.38], [-3.5, 4.97, 31.7], [-10.91, 5.44, 31.03], [-7.9, 9.34, 30.67], [-2.3, 8.69, 31.04], [-4.73, 9.93, 30.62], [-8.52, 6.55, 30.55], [-3.52, 6.73, 29.76], [-6.02, 7.53, 29.65], [-4.58, 3.95, 29.1], [-7.13, 4.75, 29.04], [-9.07, 8.12, 28.39], [-1.56, 7.78, 28.15], [-4.11, 8.93, 27.97], [-9.64, 5.19, 28.05], [-6.73, 9.11, 27.63], [-7.18, 6.48, 27.14], [-4.34, 6.29, 27.14], [-6.03, 3.95, 26.66], [-10.42, 7.02, 26.37], [-7.15, 10.98, 25.58], [-8.59, 8.63, 25.47], [-2.94, 8.0, 25.45], [-8.58, 4.25, 25.44], [-5.74, 8.13, 25.32], [-6.7, 5.77, 24.51], [-4.07, 5.79, 24.36], [-5.75, 3.52, 23.56], [-9.94, 6.41, 23.81], [-6.12, 10.09, 23.25], [-7.56, 7.68, 23.02], [-8.79, 10.11, 23.01], [-4.1, 8.44, 23.09], [-8.01, 4.9, 22.2], [-10.16, 8.08, 21.79], [-5.35, 6.19, 22.03], [-10.87, 5.42, 21.1], [-2.57, 8.9, 20.97], [-8.4, 6.19, 19.85], [-8.73, 9.77, 20.03], [-4.32, 7.38, 19.16], [-5.54, 10.07, 18.94], [-6.59, 7.94, 20.53], [-6.03, 4.89, 19.79], [-3.7, 3.82, 18.84], [0.92, 2.41, 33.99], [-10.51, 8.13, 34.43], [-11.91, 6.14, 33.31], [-9.07, 9.99, 33.22], [3.63, 6.49, 33.45], [-2.01, 2.74, 33.45], [0.82, 6.77, 33.03], [-0.26, 4.48, 32.7], [2.33, 4.38, 32.27], [0.78, 2.08, 31.38], [-10.51, 8.09, 31.7], [-3.9, 2.33, 31.03], [-0.9, 6.23, 30.67], [-9.31, 11.8, 31.04], [2.28, 6.81, 30.62], [-1.51, 3.43, 30.55], [-10.53, 9.84, 29.76], [0.99, 4.42, 29.65], [-11.59, 7.06, 29.1], [-0.12, 1.63, 29.04], [-2.07, 5.01, 28.39], [-8.57, 10.9, 28.15], [2.9, 5.81, 27.97], [-2.64, 2.08, 28.05], [0.27, 6.0, 27.63], [-0.17, 3.37, 27.14], [-11.35, 9.4, 27.14], [-13.03, 7.07, 26.66], [-3.41, 3.91, 26.37], [-0.15, 7.86, 25.58], [-1.58, 5.52, 25.47], [-9.95, 11.11, 25.45], [-1.58, 1.14, 25.44], [1.27, 5.02, 25.32], [0.2, 2.76, 24.49], [-11.17, 8.92, 24.31], [-12.94, 6.61, 23.73], [-2.83, 3.36, 23.79], [0.85, 7.05, 23.31], [-0.52, 4.59, 22.83], [-1.76, 7.01, 22.88], [2.72, 5.22, 22.89], [-1.34, 1.71, 21.87], [-3.06, 4.95, 21.61], [1.38, 2.7, 21.91], [-4.17, 2.53, 21.29], [-9.28, 12.12, 21.22], [-1.15, 3.76, 20.05], [-1.16, 6.65, 19.88], [2.37, 3.8, 18.74], [-2.51, 1.27, 19.2], [1.1, 5.1, 20.64], [0.6, 1.64, 19.53], [-10.61, 7.54, 19.15]], "relaxed_positions_A": [[-6.31, 9.73, 6.53], [-5.25, 7.32, 6.93], [-3.09, 7.7, 7.29], [-7.49, 6.11, 7.66], [-8.96, 4.41, 7.65], [-11.43, 5.25, 7.59], [-8.62, 9.82, 7.95], [-6.89, 8.29, 8.08], [-4.6, 8.67, 8.88], [-3.7, 6.18, 9.01], [-7.58, 6.51, 9.85], [-7.65, 11.23, 9.99], [-7.24, 3.25, 10.18], [-5.41, 10.45, 10.18], [-6.82, 8.69, 10.36], [-5.11, 7.14, 10.55], [-2.89, 7.47, 11.3], [-8.01, 4.99, 11.57], [-11.86, 5.29, 12.28], [-5.87, 9.99, 12.49], [-7.28, 8.22, 12.63], [-3.62, 9.23, 12.69], [-5.03, 7.46, 12.83], [-9.42, 5.93, 13.07], [-7.17, 6.23, 13.78], [-8.01, 9.98, 14.04], [-5.78, 10.27, 14.79], [-4.07, 8.73, 15.0], [-5.49, 7.01, 15.13], [-7.92, 7.98, 15.2], [-9.32, 6.21, 15.37], [-7.62, 4.67, 15.49], [-7.16, 11.27, 16.31], [-6.19, 8.75, 16.54], [-4.0, 9.06, 17.35], [-2.22, 7.55, 17.44], [-9.75, 5.85, 17.75], [-6.08, 6.7, 17.73], [-9.38, 11.28, 17.72], [-7.7, 9.73, 17.95], [1.6, 3.51, 6.53], [-11.34, 7.32, 6.93], [-9.19, 7.7, 7.29], [-13.59, 6.11, 7.66], [-10.77, 10.64, 7.65], [0.76, 5.25, 7.59], [-0.7, 3.6, 7.95], [1.03, 2.07, 8.08], [-10.7, 8.67, 8.88], [-9.8, 6.18, 9.01], [-13.68, 6.51, 9.85], [0.26, 5.0, 9.99], [-9.05, 9.47, 10.18], [2.5, 4.22, 10.18], [1.09, 2.46, 10.36], [-11.2, 7.14, 10.55], [-8.98, 7.47, 11.3], [-9.82, 11.21, 11.57], [0.33, 5.29, 12.28], [2.04, 3.76, 12.49], [0.64, 2.0, 12.63], [-9.72, 9.23, 12.69], [-11.13, 7.46, 12.83], [2.77, 5.93, 13.04], [-13.27, 6.23, 13.77], [-0.1, 3.76, 14.03], [2.14, 4.07, 14.78], [-10.16, 8.75, 14.98], [-11.57, 7.0, 15.14], [0.0, 1.76, 15.13], [2.85, 6.23, 15.3], [-9.43, 10.93, 15.52], [0.75, 5.03, 16.34], [1.68, 2.55, 16.48], [-10.03, 9.04, 17.28], [-8.26, 7.55, 17.43], [2.45, 5.86, 17.61], [-12.25, 6.79, 17.68], [-1.45, 5.07, 17.71], [0.12, 3.46, 18.02], [-4.5, 3.51, 6.53], [0.85, 7.32, 6.93], [-1.27, 1.47, 7.29], [-1.4, 6.11, 7.66], [-2.86, 4.41, 7.65], [-5.34, 5.25, 7.59], [-6.8, 3.6, 7.95], [-0.79, 8.29, 8.08], [-2.79, 2.45, 8.88], [2.39, 6.18, 9.01], [-1.48, 6.51, 9.85], [-5.84, 5.0, 9.99], [-1.14, 3.25, 10.18], [-3.59, 4.22, 10.18], [-5.0, 2.46, 10.36], [0.99, 7.14, 10.55], [-1.07, 1.25, 11.3], [-1.91, 4.99, 11.57], [-5.76, 5.29, 12.28], [-4.05, 3.76, 12.49], [-1.18, 8.22, 12.63], [-1.81, 3.0, 12.69], [1.07, 7.46, 12.83], [-3.33, 5.93, 13.04], [-1.08, 6.23, 13.77], [-6.2, 3.75, 14.02], [-3.94, 4.05, 14.75], [-2.25, 2.51, 15.0], [0.6, 6.99, 15.15], [-1.84, 7.98, 15.18], [-3.23, 6.22, 15.31], [-1.51, 4.7, 15.52], [-5.36, 5.02, 16.21], [-4.42, 2.54, 16.48], [-2.19, 2.82, 17.31], [-0.43, 1.32, 17.31], [-3.63, 5.76, 17.59], [-0.01, 6.85, 17.78], [-7.58, 5.04, 17.64], [-5.94, 3.48, 17.93], [-6.13, 5.6, 34.05], [-3.56, 5.08, 34.48], [-4.95, 3.1, 33.37], [-2.12, 6.95, 33.27], [-3.43, 9.68, 33.5], [-9.06, 5.93, 33.51], [-6.23, 9.95, 33.09], [-7.31, 7.66, 32.75], [-4.73, 7.56, 32.32], [-6.28, 5.27, 31.43], [-3.55, 5.04, 31.76], [-10.96, 5.51, 31.08], [-7.95, 9.41, 30.73], [-2.35, 8.76, 31.09], [-4.78, 10.0, 30.68], [-8.57, 6.62, 30.6], [-3.57, 6.8, 29.82], [-6.07, 7.6, 29.71], [-4.63, 4.02, 29.16], [-7.18, 4.82, 29.09], [-9.12, 8.2, 28.44], [-1.61, 7.85, 28.2], [-4.16, 9.0, 28.02], [-9.69, 5.26, 28.1], [-6.78, 9.19, 27.68], [-7.23, 6.56, 27.2], [-4.39, 6.36, 27.2], [-6.08, 4.03, 26.71], [-10.47, 7.09, 26.43], [-7.2, 11.05, 25.63], [-8.64, 8.71, 25.53], [-2.99, 8.07, 25.51], [-8.64, 4.32, 25.5], [-5.79, 8.2, 25.38], [-6.73, 5.81, 24.58], [-4.1, 5.81, 24.41], [-5.79, 3.55, 23.58], [-9.92, 6.4, 23.86], [-6.14, 10.11, 23.3], [-7.61, 7.7, 23.01], [-8.82, 10.13, 23.03], [-4.15, 8.4, 23.13], [-8.05, 4.86, 22.26], [-10.19, 8.08, 21.85], [-5.42, 6.11, 22.09], [-10.89, 5.45, 21.12], [-2.58, 8.93, 21.02], [-8.39, 6.23, 19.89], [-8.58, 9.7, 20.09], [-4.27, 7.41, 19.18], [-5.53, 10.07, 18.96], [-6.51, 7.92, 20.59], [-6.02, 4.95, 19.77], [-3.7, 3.79, 18.83], [0.87, 2.49, 34.05], [-10.56, 8.2, 34.48], [-11.96, 6.22, 33.37], [-9.12, 10.06, 33.27], [3.58, 6.57, 33.5], [-2.06, 2.82, 33.51], [0.77, 6.84, 33.09], [-0.31, 4.55, 32.75], [2.28, 4.45, 32.32], [0.73, 2.15, 31.43], [-10.56, 8.16, 31.76], [-3.95, 2.4, 31.08], [-0.95, 6.3, 30.73], [-9.36, 11.88, 31.09], [2.23, 6.88, 30.68], [-1.56, 3.51, 30.6], [-10.58, 9.91, 29.82], [0.94, 4.49, 29.71], [-11.64, 7.14, 29.16], [-0.17, 1.71, 29.09], [-2.12, 5.08, 28.44], [-8.62, 10.97, 28.2], [2.85, 5.88, 28.02], [-2.69, 2.15, 28.1], [0.22, 6.07, 27.68], [-0.22, 3.44, 27.2], [-11.4, 9.47, 27.2], [-13.08, 7.14, 26.71], [-3.46, 3.98, 26.43], [-0.2, 7.93, 25.63], [-1.63, 5.59, 25.53], [-10.0, 11.18, 25.51], [-1.63, 1.21, 25.5], [1.22, 5.09, 25.38], [0.18, 2.78, 24.53], [-11.19, 8.91, 24.37], [-12.95, 6.64, 23.68], [-2.87, 3.36, 23.82], [0.86, 7.07, 23.38], [-0.6, 4.6, 22.84], [-1.73, 7.08, 22.87], [2.71, 5.22, 22.98], [-1.31, 1.68, 21.91], [-3.07, 5.0, 21.69], [1.35, 2.76, 21.99], [-4.15, 2.58, 21.3], [-9.33, 12.08, 21.2], [-1.17, 3.75, 20.09], [-1.14, 6.63, 19.91], [2.39, 3.83, 18.74], [-2.48, 1.27, 19.23], [1.07, 5.07, 20.68], [0.69, 1.7, 19.61], [-10.58, 7.57, 19.16]], "largest_force_eV_per_A": 0.026}, "notes_on_the_results": {"warnings": ["The joined cell has rearranged, moving an atom of Pd in Pd₂₀Te₇ by 1.7 Å, and another search could end elsewhere.", "The crystals have begun to react or mix, and the values include that. These atoms have lost at least half of their shortest bonds to their own crystal, and are bonded to the other: 1 Pd of Pd₂₀Te₇ (from Te to Si)."]}, "run_times": ["structure search with the learned potential PET-MAD and D3 (228 atoms): 965 s on 16 vCPUs (AMD EPYC).", "r²SCAN+rVV10 relaxation of a slab in our DFT code, 7 runs (108 to 228 atoms): 231 to 1,566 s each on 16 vCPUs (Intel Xeon).", "r²SCAN+rVV10 single point of a slab in our DFT code, 7 runs (108 to 228 atoms): 59 to 796 s each on 16 vCPUs (AMD EPYC, Intel Xeon)."]}